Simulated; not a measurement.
{"formula": "TiGaAl", "space_group": "Cmcm", "property": "Bader charges", "method": {"name": "r²SCAN, with Bader's analysis of the density", "program": "our DFT code", "known_error": "In our tests on over 100 crystals, our DFT code's and VASP's mean charges of an element differed by 0.01 e in the median, and by about 0.3 e at most, in perchlorates, where our DFT code's match a calculation with all the electrons."}, "notes": ["A Bader charge is not an oxidation state: in a salt it's usually smaller, and in an alloy it also counts how the atoms share the space.", "Our own script averages the atoms' charges, and gives any maximum of the density on a bond between two like atoms of a non-metal or metalloid to those atoms.", "Electrons between the atoms, as in an electride, count as an atom's unless the density has a maximum there."], "caution": "The crystal's structure or ground state is in some doubt; see the notes after the results.", "values": {"mean_charges_e": {"Ti": 1.06, "Ga": -0.94, "Al": -0.12}, "mean_basin_volumes_Å3": {"Ti": 11.7, "Ga": 19.2, "Al": 16.6}}, "structure": {"cell": {"a": 3.872, "b": 13.237, "c": 3.709}, "sites": [["Ti", "4c", 0, 0.0853, 0.25], ["Ga", "4c", 0, 0.4253, 0.25], ["Al", "4c", 0, 0.7472, 0.25]], "relaxed_in": "r²SCAN", "starting_structure": "a calculated one from the Alexandria database"}, "ground_state": {"method": "r²SCAN", "program": "our DFT code", "energy_above_hull_meV_per_atom": 77, "magnetic_order": "antiferromagnetic", "kind_of_order_is_decided_in_this_method": false}, "notes_on_the_results": {"notes": ["The remaining notes are on the crystal's structure and ground state.", "The crystal lies 77 meV per atom above another structure of this formula, one from OQMD in space group I4_1/amd.", "The magnetic order is undecided, since the lowest states are too close to rank with confidence. DFT often gives a metal weak moments that the real one lacks, so this one's may not be real."]}, "run_times": {"this_property": ["Our DFT code, r²SCAN single point with Bader charges (12 atoms, 560 k-points, spin-polarised): 45 s on 16 vCPUs (Intel Xeon)."]}}